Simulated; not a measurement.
{"formula": "Sb2Te5", "space_group": "C2/m", "property": "dielectric response", "method": {"name": "r²SCAN perturbation theory for the field, and r²SCAN+rVV10 finite displacements for the vibrations, at 0 K", "program": "dft", "known_error": "In our tests against measurements, in r²SCAN, electronic permittivities of main-group and closed-shell compounds were typically 4% too high (65 crystals), and static ones over 40 were from 6 to 130% too high, the largest worst (8, mostly measured at room temperature)."}, "notes": ["In our tests on crystals that have gaps under 1.5 eV and no Pb or Bi, the electronic permittivity was up to 40% off.", "The indices and the reflectance, at normal incidence, hold well below the gap and above the vibrations, and the polarisability is by Clausius and Mossotti's relation. A single permittivity is a mean over directions, and the single index and the reflectance follow from the mean electronic permittivity. The principal indices are listed lowest first, and the birefringence is their spread.", "Tensors have x along a and y in the plane of a and b, and a Born tensor is that of the atom at its site's listed position, with a row for each direction of the field. An element's sites are numbered in the structure's order.", "The listed frequencies are harmonic, at Γ and transverse, with each degenerate set given once. Stability away from Γ wasn't calculated.", "The values leave out spin–orbit coupling.", "The remaining notes are on the crystal's structure and ground state.", "Without spin–orbit coupling, a narrow gap in r²SCAN+rVV10 of a compound of Sb, Te, Hg or Tl can be too wide as well as too narrow.", "With spin–orbit coupling a gap in r²SCAN+rVV10 is usually too narrow, so it needn't be nearer the real one than the gap without."], "caution": "Some of these results are doubtful; see the notes after them.", "structure": {"cell": {"a": 15.301, "b": 4.145, "c": 9.238, "beta": 110.61}, "sites": [["Sb", "4i", 0.3756, 0, 0.6731], ["Te", "2a", 0, 0, 0], ["Te", "4i", 0.1339, 0, 0.5429], ["Te", "4i", 0.4239, 0, 0.1633]], "relaxed_in": "r²SCAN+rVV10", "starting_structure": "a calculated one from the Open Quantum Materials Database"}, "values": {"static_permittivity": 41.8, "electronic_permittivity": 16.2, "ionic_permittivity": 25.6, "refractive_index": 4.03, "principal_refractive_indices": [3.057, 4.172, 4.687], "birefringence": 1.63, "reflectance_below_the_gap": 0.363, "electronic_polarisability_Å3_per_formula_unit": 54.7, "static_permittivity_tensor": [[14.7, 0, 10.8], [0, 53.0, 0], [10.8, 0, 57.7]], "electronic_permittivity_tensor": [[9.68, 0, -1.6], [0, 22.0, 0], [-1.6, 0, 17.1]], "born_charges_e": [{"site": "Sb", "mean": 3.27, "tensor": [[2.45, 0, 1.69], [0, 3.51, 0], [4.0, 0, 3.84]]}, {"site": "Te1", "mean": 2.93, "tensor": [[0.56, 0, -0.11], [0, 7.86, 0], [-4.8, 0, 0.36]]}, {"site": "Te2", "mean": -1.41, "tensor": [[-0.69, 0, -1.02], [0, -2.43, 0], [-1.63, 0, -1.11]]}, {"site": "Te3", "mean": -3.32, "tensor": [[-2.04, 0, -0.62], [0, -5.02, 0], [0.03, 0, -2.91]]}], "infrared_active_frequencies_cm-1": [38, 47, 60, 78, 83, 109, 140, 166, 183], "permittivity_that_each_adds": [3.09, 0.07, 10.0, 9.66, 0.88, 0.87, 0.61, 0.27, 0.06], "other_optical_frequencies_cm-1": [36, 37, 57, 84, 97, 103, 139, 141, 185], "highest_polar_longitudinal_frequency_cm-1": 185}, "ground_state": {"method": "r²SCAN+rVV10", "program": "dft", "energy_above_hull_meV_per_atom": 109, "magnetic_order": "none"}, "notes_on_the_results": {"notes": ["The least direct gap is only 0.51 eV in r²SCAN, whose gaps are usually too narrow, so the electronic permittivity and the figures that follow from it may be too large. In our tests r²SCAN's ε∞ was 7% above measurement in GaAs, but 29% in Cu₂O, whose band edge has d states.", "Of the 25.6 that the ions add to the mean permittivity, 10.0 comes from the vibration at 60 cm⁻¹ (kinetic energy 53% Te and 47% Sb), 9.66 from that at 78 cm⁻¹ (99% Te) and 3.09 from that at 38 cm⁻¹ (87% Te and 13% Sb). The polar vibrations' mean frequency, weighted by what each adds and taken over inverse squares, is 61 cm⁻¹.", "The lowest optical vibration's kinetic energy is 53% Sb and 47% Te, and the highest one's 57% Sb and 43% Te.", "The structure's symmetry forbids piezoelectricity."]}, "run_times": {"this_property": ["r²SCAN+rVV10 finite-difference Γ-point phonons with their ground state (7 atoms, 144 k-points): 77 s on 16 vCPUs (AMD EPYC).", "r²SCAN DFPT permittivity and Born charges with their ground state (7 atoms, 144 k-points, further k-points of its own for the field's response): 2.8 min on 16 vCPUs (AMD EPYC).", "Together these used 65 vCPU-minutes."]}}